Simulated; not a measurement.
{"formula": "Mg2SnO4", "space_group": "Imma", "property": "point defect", "of": {"defect": "interstitial Mg"}, "method": {"name": "HSE06 supercell at one k-point, with the atoms held where r²SCAN left them after a search in PBEsol, and corrected for its size", "program": "VASP 6.6.1, with our DFT code for the band gap and the permittivities, and pydefect 0.10.1 for the correction"}, "notes": ["Charges from +2 to 0 were calculated, in a supercell of 84 atoms whose images lie 10.5 Å apart. There, at one mean-value k-point, away from Γ, VASP relaxed seven defect structures with PBEsol, and then, with r²SCAN, the best at each charge that the defect held. A relaxation stops, often at its first step in the second functional, once it is predicted to gain under 4 meV more in the first or 8 meV in the second, and that gain is counted. One that runs out of steps may have up to 50 meV left. The size correction (after Kumagai and Oba) uses a static permittivity of 7.5 to 8.8 by axis.", "Only its likeliest places were calculated, so a lower one may have been missed. Only the nearest neighbours are listed, so longer bonds may be left out.", "The remaining notes are on the crystal's structure and ground state.", "The gap in r²SCAN is typically 20 to 30% too narrow, by our tests."], "caution": "Some of these results are doubtful; see the notes after them.", "values": {"host_band_gap_eV": 4.48, "stable_charges": null, "transition_levels": [{"charges": "+2/+1", "above_valence_band_eV": null, "below_conduction_band_eV": null}, {"charges": "+1/0", "above_valence_band_eV": null, "below_conduction_band_eV": null}]}, "structure": {"cell": {"a": 6.046, "b": 6.216, "c": 8.596}, "sites": [["Mg", "4c", 0.25, 0.25, 0.25], ["Mg", "4e", 0, 0.25, 0.6371], ["Sn", "4a", 0, 0, 0], ["O", "8h", 0, 0.0181, 0.2357], ["O", "8i", 0.2334, 0.25, 0.0037]], "relaxed_in": "r²SCAN", "starting_structure": "a calculated one from the Materials Project"}, "ground_state": {"method": "r²SCAN", "program": "our DFT code", "energy_above_hull_meV_per_atom": 10, "magnetic_order": "none"}, "notes_on_the_results": {"notes": ["VASP then ran HSE06 on two of the defect's structures and on the perfect cell, with the atoms held. Those are the states that were stable in r²SCAN or might become so, and the hybrid hasn't tested any other charge. The valence-band top is the perfect cell's highest level, moved by r²SCAN's step from its k-point to the true top, and the gap of 4.5 eV is HSE06's by our DFT code. These values leave out spin–orbit coupling, which hardly changes the ground state's gap.", "As the Fermi level rises through the gap, the defect's charge seems to go from +2 to +1, then 0. (+2/+1) isn't settled: at a charge of +1, the study in r²SCAN, with self-interaction taken out, traps its electron, and the hybrid binds it less than that study does, and by under 0.6 eV if at all, on a structure from that study. (+1/0) isn't settled: at a charge of +1, the study in r²SCAN, with self-interaction taken out, traps its electron, and the hybrid binds it less than that study does, and by under 0.6 eV if at all, on a structure from that study. It isn't known whether the defect can turn negative.", "Counting from the valence-band top, the study from r²SCAN's energies, in the same gap, has (+2/+1) at 4.13 eV; (+1/0) not settled. That study's energy at a charge of +1 isn't plain r²SCAN's, whose self-interaction tends to spread a carrier. The trapped electron's energy is taken from its orbital, as calculated in the same structure without that carrier. Not all of that study's levels are settled.", "At a charge of +2, it has 5 O at 1.91 to 2.25 Å, and one Mg atom has moved 1.5 Å away from it.", "With self-interaction taken out, the study in r²SCAN traps an electron 0.34 eV from the conduction-band bottom, at a charge of +1. Methods can differ by half an eV or more on such a carrier, even on one structure.", "These further numbers aren't settled. A state at a charge of +1 isn't counted, since a carrier is bound less than in r²SCAN with its self-interaction taken out. If it is counted, then by HSE06's own states, at +2 and +1, (+2/+1) lies 0.29 eV inside the conduction band. The energy of so spread an electron depends on the cell. At its one k-point, the perfect crystal's lowest empty level lies 0.78 eV above the conduction-band bottom, and the electron gains up to 0.13 eV by exchange with itself.", "HSE06 often makes so wide a gap too narrow, by a few tenths of an eV or, in the widest, by over 2 eV, so levels may lie further from one edge or both than is given, and one just inside the true gap may be missed.", "The remaining notes are on the crystal's structure and ground state.", "The crystal lies 10 meV per atom above another structure of this formula, one from Alexandria in space group P4_122."], "on_the_method": {"known_error": "This sort of defect wasn't checked systematically, but donors' levels deeper than 0.1 eV were 0.3 eV from measured ones on average, and anion vacancies' 0.5 eV."}}, "run_times": {"this_property": ["Our DFT code, r²SCAN single point (14 atoms, 4×4×4 k-mesh): 9 s on 4 vCPUs (AMD EPYC).", "Our DFT code, HSE06 single point with band energies (14 atoms, 3×3×3 k-mesh, bands at 1 k-point): 14 s on 16 vCPUs (AMD EPYC).", "Our DFT code, r²SCAN single point with band energies (14 atoms, 5×5×5 k-mesh, bands at 4 k-points): 11 s on 4 vCPUs (AMD EPYC).", "Our DFT code, r²SCAN DFPT Γ-point phonons, permittivity and Born charges with their ground state (14 atoms, 4×4×4 k-mesh, further k-points of its own for the field's response): 23 s on 16 vCPUs (AMD EPYC).", "pydefect, finite-size charge corrections, 11 runs: 1 to 5 s each on 4 vCPUs (AMD EPYC), summing to 34 s.", "Its runs, timed or not, include those on the perfect crystal, and the semilocal search for the defect's structures."]}}